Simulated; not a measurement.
{"formula": "LaMgGeBr", "space_group": "R-3m", "property": "one free layer's structure and bands, and the energy to peel it off the crystal", "method": {"name": "r²SCAN+rVV10, with HSE06 for the gap that is marked so", "program": "dft", "known_error": "In our tests its exfoliation energies lay within the wide scatter of measurements for three crystals and 35% under the one measurement for a fourth, the gaps of 11 monolayers were on average a fifth narrower than tunnelling spectra give on a substrate (which itself narrows them), and the ionisation energies of three dichalcogenides were within 0.15 eV of the usual values on a substrate, so that with the narrow gaps their affinities came out 0.4 to 0.6 eV too large, while wide-gap BN's ionisation energy was 1.5 eV too small. Those tests were all without HSE06."}, "notes": ["The layer's values leave out spin–orbit coupling.", "The shortest contact between the crystal's layers is Br–Br.", "The layer was relaxed with about 14 Å of vacuum between its images, keeping its symmetry, and wasn't tested for distortions or unstable vibrations. Its cell is converged to about 0.3% by its stress, with any steps made between relaxations in fixed cells.", "The space group and the ground state are the bulk crystal's, as are the sizes of the errors in the later notes, though their warnings about the method hold for the layer too."], "caution": "Some of these results are doubtful; see the notes after them.", "structure": {"free_layer": {"layer_group_in_its_standard_setting": "p-3m1", "cell": {"a": 4.44, "b": 4.44, "gamma": 120.0}, "columns": ["element", "x", "y", "height_Å"], "atoms": [["La", 0.0, 0.0, -3.491], ["La", 0.0, 0.0, 3.491], ["Mg", 0.3333, 0.6667, -0.925], ["Mg", 0.6667, 0.3333, 0.925], ["Ge", 0.6667, 0.3333, -1.867], ["Ge", 0.3333, 0.6667, 1.867], ["Br", 0.3333, 0.6667, -5.278], ["Br", 0.6667, 0.3333, 5.278]], "relaxed_in": "r²SCAN+rVV10"}, "bulk_crystal": {"cell": {"a": 4.45, "c": 40.224}, "sites": [["La", "6c", 0, 0, 0.0866], ["Mg", "6c", 0, 0, 0.3104], ["Ge", "6c", 0, 0, 0.3797], ["Br", "6c", 0, 0, 0.2029]], "relaxed_in": "r²SCAN+rVV10", "starting_structure": "a calculated one from the Alexandria database"}}, "values": {"exfoliation_energy_meV_per_Å2": 12.8, "exfoliation_energy_meV_per_atom": 28, "layer_band_gap_eV": 1.18, "layer_gap_is_direct": false, "layer_least_direct_gap_eV": 1.39, "layer_valence_top_at": "Γ", "layer_conduction_bottom_at": "M", "layer_band_gap_hse06_eV": 1.38, "layer_ionisation_energy_eV": 4.9, "layer_electron_affinity_eV": 3.72, "layer_magnetic_order": "none", "layer_thickness_between_outermost_nuclei_Å": 10.56, "layer_strain_when_freed_percent": -0.2, "layer_spacing_in_the_crystal_Å": 13.41, "shortest_contact_between_layers_Å": 3.89}, "ground_state": {"method": "r²SCAN+rVV10", "program": "dft", "energy_above_hull_meV_per_atom": 0, "magnetic_order": "none"}, "notes_on_the_results": {"notes": ["Where the edges lie is less sure than the gap, since other valleys may come close.", "In HSE06, by the DFT code, at the same positions and without spin–orbit coupling, the layer's gap is 1.38 eV, indirect by 0.25 eV. The crystal's gap in HSE06 is 1.28 eV.", "The remaining notes are on the crystal's structure and ground state.", "At its size, the gap in r²SCAN+rVV10 is typically 20 to 40% too narrow, by our tests, and can be under half the real one."]}, "run_times": {"this_property": ["r²SCAN+rVV10 single point, 7 runs (8 atoms): from 6 s to 12 s (both of those: 50 k-points) on 4 vCPUs, summing to 65 s.", "r²SCAN+rVV10 relaxation in a fixed cell, 3 runs (8 atoms, 25 k-points, cell with vacuum): from 13 s (5 steps) to 15 s (3 steps) on 4 vCPUs, summing to 42 s.", "r²SCAN+rVV10 single point with band energies (8 atoms, 25 k-points, bands at 50 k-points, cell with vacuum): 9 s on 16 vCPUs (AMD EPYC).", "r²SCAN+rVV10 single point with band energies (8 atoms, 25 k-points, bands at 33 k-points, cell with vacuum): 15 s on 4 vCPUs (AMD EPYC).", "HSE06 single point with band energies, 2 runs (8 atoms, bands at 1 k-point): 17 s (36 k-points, cell with vacuum) and 19 s (100 k-points) on 16 vCPUs.", "Together these used 20 vCPU-minutes."]}}